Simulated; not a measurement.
{"property": "binding energies and charge levels of a defect pair", "host": "wurtzite ZnO", "formula": "ZnO", "space_group": "P6_3mc", "defect": "Ag on a site of Zn next to Li on a site of Zn", "symbol": "Ag_Zn–Li_Zn", "method": "The defects' values and the gaps are calculated by DFT, and not measured. The main ones are the hybrid HSE06's, with PBE0's and r²SCAN's beside them where those were obtained. The program is the DFT code, a plane-wave PAW code, at 420 eV, with one mean-value k-point in each supercell. In every functional the cell is held at r²SCAN's lattice, and the host's sites and the distances between them are r²SCAN's. At each charge r²SCAN relaxed many starts in the small cell (sites, bonds made or broken, spins and random moves), and the best of those in the main cell. HSE06 then relaxed the best few at the charges that might be stable, with further starts where a carrier might settle on one atom. PBE0, whose gap is wider, relaxed HSE06's lowest states again. Charged cells have Kumagai and Oba's correction (Phys. Rev. B 89, 195205), by our own code, with the static permittivity. Band edges are the perfect crystal's in the same functional, a hybrid's from a coarse mesh plus r²SCAN's change to a fine one, and they aren't shifted to the measured gap. As a check of the size, r²SCAN's lowest structures were relaxed again in the large cell. There is no spin–orbit coupling, dispersion term or vibrational energy. Each run's spin is collinear and fixed. Open shells with no net spin were tried only on dangling bonds in a covalent crystal, or where some moments had turned over by themselves. Holes on separate anions were mostly tried only with parallel spins, so their net spin is undecided.", "known_error": "Against 60 measured levels of pairs, most of them in Si and none a deep one in an oxide, this method's HSE06 missed by 0.09 eV on average and by at most 0.42, so close levels or spins may be in the wrong order, and 14 of the 60 came out metastable or at or beyond a band's edge. Against 18 measured binding energies HSE06 missed by 0.21 eV on average and by at most 0.74, nearly always binding too strongly. Other functionals' values weren't checked against measurements. Levels in wide-gap oxides and nitrides are probably less sure, since they move with the share of exact exchange. The large cell moved about 95% of r²SCAN's levels and bindings by 0.09 eV or less, though it tends to move a layered host's further. Searching 61 defects again, with three times the random moves, found a lower state in HSE06 for 5 of them, by 0.2 to 0.5 eV, and at 7 of 183 stable charges.", "definitions": "The two parts are nearest neighbours of their kinds of site, and an interstitial lies beside its partner or on an atom beside it. A binding energy is the separate parts' energy less the pair's, so it's positive where they attract. At a fixed charge the parts share it in the cheapest way that their counted states allow, which may leave a hole (h⁺) or an electron (e⁻) to the crystal. At a given Fermi level each has its own stable charge, and electrons come and go at that level. A neutral defect is the lowest of its neutral state and its charged ones with their carriers given to the crystal, at the band's edge or self-trapped. Each charge has the lowest sites, shape and spin that were found for it, so a level may join states on unlike sites. Levels are thermodynamic. Stable charges, structures and unlabelled values are HSE06's. A level at or just beyond an edge is of a localised state, and may lie inside the real gap, above all where HSE06's is too narrow. Another functional's values are for the same charges, from its own valence band, and may lie outside its own gap. They're left out where no such state was obtained in it, or its lowest isn't counted. A state isn't counted if a carrier has over 30% of its weight spread on the far half of the atoms, so shallow, hydrogen-like levels are missing, and such a donor or acceptor shows as charged across the gap. Nor is one in which the host breaks down at an extreme charge, by joining its anions with more holes than the parts bring or by further atoms leaving their sites, though most that have a milder charge's shape do count, as do most pairs with v_O at +2. Such states weren't searched in full. A state's energy is its cell's less the perfect cell's, with its electrons exchanged at the valence band's top and no reservoir for its atoms. Its nearest atoms are in Å from its middle. An atom's moment is the spin in its share of the cell, which can be a neighbour's dangling bond's. A small v is a vacancy.", "notes_with_values_in_HSE06_unless_they_name_another_method": ["Some of these results are doubtful; see the notes after them."], "band_gap_eV": {"HSE06": 2.53, "PBE0": 3.21, "r2SCAN": 1.24}, "binding_energies": {"at_fixed_charge": [{"reaction": "Ag_Zn(+1) + Li_Zn(-1) → Ag_Zn–Li_Zn(0)", "binding_eV": {"HSE06": 0.58, "PBE0": 0.59, "r2SCAN": 0.4, "r2SCAN_in_the_large_cell": 0.38}}, {"reaction": "Ag_Zn(0) + Li_Zn(-1) → Ag_Zn–Li_Zn(-1)", "binding_eV": {"HSE06": 0.19, "PBE0": 0.19, "r2SCAN": 0.14, "r2SCAN_in_the_large_cell": 0.14}}, {"reaction": "Ag_Zn(-1) + Li_Zn(-1) → Ag_Zn–Li_Zn(-2)", "binding_eV": {"HSE06": -0.43, "PBE0": -0.43, "r2SCAN": -0.41, "r2SCAN_in_the_large_cell": -0.4}}], "by_fermi_level_in_HSE06": [{"fermi_level": "the valence band's top", "reaction": "Ag_Zn(+1) + Li_Zn(0) + e⁻ → Ag_Zn–Li_Zn(0)", "binding_eV": {"HSE06": 0.45}}, {"fermi_level": "mid-gap", "reaction": "Ag_Zn(-1) + Li_Zn(-1) → Ag_Zn–Li_Zn(-1) + e⁻", "binding_eV": {"HSE06": 0.06}}, {"fermi_level": "the conduction band's bottom", "reaction": "Ag_Zn(-1) + Li_Zn(-1) → Ag_Zn–Li_Zn(-2)", "binding_eV": {"HSE06": -0.43}}], "between_neutral_defects_in_HSE06": {"binding_eV": {"HSE06": 0.72}, "with_their_carriers_in_the_crystal": []}, "further_apart_in_r2SCAN": {"charge": -2, "about": "Some pairings beyond nearest neighbours, on the nearest pair's kinds of site, each relaxed once at its spin, with no search. A negative energy means that it's bound more strongly.", "pairings": [{"sites_apart_Å": 4.56, "energy_above_the_nearest_pair_eV": {"r2SCAN": -0.11}}, {"sites_apart_Å": 4.56, "energy_above_the_nearest_pair_eV": {"r2SCAN": -0.1}}, {"sites_apart_Å": 4.56, "energy_above_the_nearest_pair_eV": {"r2SCAN": -0.09}}]}}, "stable_charges_in_HSE06": [0, -1, -2], "charge_transition_levels": [{"transition": "(0/-1)", "above_valence_band_eV": {"HSE06": 0.67, "PBE0": 1.02, "r2SCAN": 0.17, "r2SCAN_in_the_large_cell": 0.17}, "below_conduction_band_in_HSE06_eV": 1.86}, {"transition": "(-1/-2)", "above_valence_band_eV": {"HSE06": 1.75, "PBE0": 2.11, "r2SCAN": 1.04, "r2SCAN_in_the_large_cell": 1.04}, "below_conduction_band_in_HSE06_eV": 0.78}], "parts_alone": {"Ag_Zn": {"stable_charges_in_HSE06": [1, 0, -1], "charge_transition_levels": [{"transition": "(+1/0)", "above_valence_band_eV": {"HSE06": 0.28, "PBE0": 0.62, "r2SCAN": -0.09, "r2SCAN_in_the_large_cell": -0.07}, "below_conduction_band_in_HSE06_eV": 2.25}, {"transition": "(0/-1)", "above_valence_band_eV": {"HSE06": 1.14, "PBE0": 1.5, "r2SCAN": 0.49, "r2SCAN_in_the_large_cell": 0.5}, "below_conduction_band_in_HSE06_eV": 1.39}]}, "Li_Zn": {"stable_charges_in_HSE06": [0, -1], "charge_transition_levels": [{"transition": "(0/-1)", "above_valence_band_eV": {"HSE06": 0.13, "PBE0": 0.5}, "below_conduction_band_in_HSE06_eV": 2.4}]}}, "states": [{"method": "HSE06", "charge": 2, "stable_for_fermi_levels_eV": null, "net_spin_μB": 4, "structure": "One Ag lies on a 4-fold site of Zn, with 4 O at 2.07 to 2.08 Å. One Li lies on a 4-fold site of Zn, with 3 O at 1.85 to 1.99 Å. Those two atoms are 3.05 Å apart. Its largest moments, in μB, are 0.78 on O, 0.69 on Ag, 0.54 on O, 0.47 on O, 0.46 on O and 0.45 on O.", "energy_eV": {"HSE06": -1154.352}, "of_which_Kumagai_Oba_correction_eV": 0.665}, {"method": "HSE06", "charge": 1, "stable_for_fermi_levels_eV": null, "net_spin_μB": 3, "structure": "One Ag lies on a 4-fold site of Zn, with 4 O at 2.05 to 2.08 Å. One Li lies on a 4-fold site of Zn, with 4 O at 1.92 to 2.09 Å. Those two atoms are 3.26 Å apart. Its largest moments, in μB, are 0.69 on Ag, 0.57 on O, 0.46 on O, 0.44 on O and 0.43 on O.", "energy_eV": {"HSE06": -1154.946}, "of_which_Kumagai_Oba_correction_eV": 0.178}, {"method": "HSE06", "charge": 0, "stable_for_fermi_levels_eV": [0.0, 0.67], "net_spin_μB": 2, "structure": "One Ag lies on a 4-fold site of Zn, with 4 O at 2.10 to 2.12 Å. One Li lies on a 4-fold site of Zn, with 4 O at 1.94 to 2.05 Å. Those two atoms are 3.36 Å apart. Its largest moments, in μB, are 0.59 on Ag, 0.50 on O, 0.40 on O, 0.19 on O and 0.15 on O.", "energy_eV": {"HSE06": -1154.973}, "of_which_Kumagai_Oba_correction_eV": 0, "nearest_atoms": ["Ag -0.01 1.01 -1.34", "Li 0.01 -1.01 1.34", "O 1.62 -1.86 0.70", "O -1.61 -1.86 0.70", "O 0.00 -0.93 3.29", "O 0.01 0.96 0.76", "O 0.01 -1.00 -1.96", "O 1.81 1.90 -1.93", "O -1.82 1.92 -1.94"], "next_state_found": {"method": "HSE06", "higher_by_eV": {"HSE06": 0.06}, "net_spin_μB": 2, "structure": "One Ag lies on a 4-fold site of Zn, with 4 O at 2.08 to 2.17 Å. One Li lies on a 4-fold site of Zn, with 4 O at 1.94 to 2.04 Å. Those two atoms are 3.31 Å apart. Its largest moments, in μB, are 0.59 on Ag, 0.50 on O, 0.34 on O and 0.29 on O."}}, {"method": "HSE06", "charge": -1, "stable_for_fermi_levels_eV": [0.67, 1.75], "net_spin_μB": 1, "structure": "One Ag lies 0.44 Å from a 4-fold site of Zn, with 4 O at 2.02 to 2.31 Å. One Li lies on a 4-fold site of Zn, with 4 O at 1.92 to 2.09 Å. Those two atoms are 2.87 Å apart. Its largest moments, in μB, are 0.43 on Ag, 0.26 on O and 0.10 on O.", "energy_eV": {"HSE06": -1154.304}, "of_which_Kumagai_Oba_correction_eV": 0.172, "nearest_atoms": ["Ag 0.00 0.78 -1.21", "Li 0.00 -0.78 1.21", "O 0.00 -0.74 3.13", "O 1.60 -1.66 0.47", "O -1.60 -1.66 0.47", "O 0.00 1.26 0.76", "O 0.00 -0.99 -2.32", "O 1.68 2.07 -2.10", "O -1.69 2.07 -2.10"], "next_state_found": {"method": "HSE06", "higher_by_eV": {"HSE06": 0.04}, "net_spin_μB": 1, "structure": "One Ag lies 0.35 Å from a 4-fold site of Zn, with 4 O at 2.03 to 2.31 Å. One Li lies on a 4-fold site of Zn, with 4 O at 1.94 to 2.01 Å. Those two atoms are 3.01 Å apart. Its largest moments, in μB, are 0.44 on Ag, 0.28 on O and 0.10 on O."}}, {"method": "HSE06", "charge": -2, "stable_for_fermi_levels_eV": [1.75, 2.53], "net_spin_μB": 0, "structure": "One Ag lies on a 4-fold site of Zn, with 4 O at 2.22 to 2.34 Å. One Li lies on a 4-fold site of Zn, with 4 O at 1.89 to 1.99 Å. Those two atoms are 3.04 Å apart.", "energy_eV": {"HSE06": -1152.553}, "of_which_Kumagai_Oba_correction_eV": 0.709, "nearest_atoms": ["Ag 0.00 0.92 -1.21", "Li 0.00 -0.92 1.21", "O 0.00 0.97 1.01", "O 0.00 -0.94 3.19", "O -1.62 -1.82 0.50", "O 1.63 -1.82 0.50", "O 0.00 -1.13 -2.25", "O -1.80 2.04 -2.19", "O 1.80 2.04 -2.19"], "next_state_found": {"method": "HSE06", "higher_by_eV": {"HSE06": 0.05}, "net_spin_μB": 0, "structure": "One Ag lies on a 4-fold site of Zn, with 4 O at 2.21 to 2.34 Å. One Li lies on a 4-fold site of Zn, with 4 O at 1.87 to 1.99 Å. Those two atoms are 3.13 Å apart."}}], "search": {"charges_tried": [-4, -3, -2, -1, 0, 1, 2], "r2SCAN_relaxations_in_the_small_cell": 340, "r2SCAN_relaxations_in_the_main_cell": 37, "HSE06_relaxations": 28}, "host_crystal": {"lattice": "relaxed in r²SCAN", "primitive_cell_Å": ["3.2351 0.0000 0.0000", "-1.6176 2.8017 0.0000", "0.0000 0.0000 5.2112"], "atoms_Å": ["Zn 0.0000 1.8678 5.2096", "Zn 1.6176 0.9339 2.6040", "O 0.0000 1.8678 1.9767", "O 1.6176 0.9339 4.5823"], "static_permittivity_in_r2SCAN_xx_yy_zz": [8.8, 8.8, 9.7], "supercells": {"small": {"atoms": 72, "nearest_image_Å": 10}, "main": {"atoms": 140, "nearest_image_Å": 12.4, "matrix": [[2, 4, -1], [1, -3, -1], [-4, -3, -1]], "k_point": [0.23, -0.23, 0.25]}, "large": {"atoms": 280, "nearest_image_Å": 16}}}, "notes_on_the_results": {"notes_with_values_in_HSE06_unless_they_name_another_method": ["Li_Zn(0) has a state whose carrier is too diffuse for this cell (36% of it is on the far half of the atoms), which isn't counted. As the cell gives it, it would be stable by up to 0.06 eV, so a level near that band may be missing.", "HSE06 probably holds Li_Zn's hole far too weakly. Published DFT with a correction for holes (Lany and Zunger, 2009, arXiv:0905.0018) finds a deep acceptor, with the hole on one O and (0/-1) at 0.86 eV above the valence band. If so, whatever rests on neutral Li_Zn, or on a Fermi level at that band, is off by as much as the levels differ."]}, "run_times": ["search of many r²SCAN relaxations, four at a time, in the small cell, 9 runs (72 atoms): 402 to 3,299 s each on 16 vCPUs (AMD EPYC, Intel Xeon).", "r²SCAN relaxation, in the main cell, 42 runs: 40 to 324 s each on 8 vCPUs (AMD EPYC, Intel Xeon).", "HSE06 band edges, in the primitive cell (4 atoms): 8 s on 32 vCPUs (AMD EPYC).", "r²SCAN band edges, in the primitive cell, 2 runs (4 atoms): 5 to 10 s each on 32 vCPUs (AMD EPYC).", "HSE06 relaxation, in the main cell, 29 runs: 5 to 32 s each on one H100.", "r²SCAN relaxation, in the large cell: 57 s on 32 vCPUs (AMD EPYC).", "r²SCAN relaxation, in the large cell, 4 runs: 6 to 16 s each on one H100.", "PBE0 relaxation, in the main cell, 5 runs: 5 to 11 s each on one H100.", "PBE0 band edges, in the primitive cell (4 atoms): 7 s on 32 vCPUs (AMD EPYC)."]}